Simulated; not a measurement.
{"series": "Hf adatoms on faces of Nb", "what_changes": "the face", "about": "These values are gathered from the members' own records, and the series may have further members that aren't given here. A pair of members is compared in the methods that have both. The methods disagree on it if two put it in opposite orders, each by more than any stated margin, and it's otherwise too close to tell if one is within that margin. Signs are counted likewise. A percentage is null where the mean size is within the margin. Agreement between methods doesn't show that they're right.", "quantities": [{"quantity": "barrier for hopping, in the easiest direction, in eV", "methods_and_checks": ["Plane-wave PAW in the DFT code. Sites and paths were searched on a learned potential that was corrected to each member's first method, and were converged in every semilocal one, while any hybrid's values are single points. A barrier for hopping is the highest saddle on the lowest route that was found from the adatom's lowest site to a copy of it, less that site's energy. On flat faces, mostly of metals, r²SCAN+rVV10's barriers have a median error of 26% against 87 measurements, which misses our mark of 20%."], "members": [{"member": "Nb(100)", "note": "Its own record lists a doubt.", "r²SCAN+rVV10": 0.387, "PBEsol": 0.483, "RPBE": 0.45}, {"member": "Nb(110)", "r²SCAN+rVV10": 0.263, "PBEsol": 0.263, "RPBE": 0.253}], "agreement": {"margin": 0.02, "all methods": {"on_each_member's_sign": {"agree": 2, "disagree": 0}, "on_each_pair's_order": {"agree": 1, "disagree": 0}}, "PBEsol against r²SCAN+rVV10": {"on_each_member's_sign": {"agree": 2, "disagree": 0}, "on_each_pair's_order": {"agree": 1, "disagree": 0}, "mean_difference": 0.048, "mean_absolute_difference_as_percent_of_the_mean_size": 14.8, "mean_absolute_difference_in_changes_between_members_as_percent_of_their_mean_size": 77.4}, "RPBE against r²SCAN+rVV10": {"on_each_member's_sign": {"agree": 2, "disagree": 0}, "on_each_pair's_order": {"agree": 1, "disagree": 0}, "mean_difference": 0.0265, "mean_absolute_difference_as_percent_of_the_mean_size": 11.2, "mean_absolute_difference_in_changes_between_members_as_percent_of_their_mean_size": 58.9}}}, {"quantity": "adsorption energy, in eV", "methods_and_checks": ["Plane-wave PAW in the DFT code. Sites and paths were searched on a learned potential that was corrected to each member's first method, and were converged in every semilocal one, while any hybrid's values are single points. An adsorption energy is from the clean slab and the free atom, and is negative where the atom binds. Against 26 measured adsorption energies of metal atoms, nearly all on metals, r²SCAN+rVV10's median error is 26% (0.53 eV; always guessing the measured median gives 15%), and it binds too strongly in 21. That misses our mark of 10%."], "members": [{"member": "Nb(100)", "note": "Its own record lists a doubt.", "r²SCAN+rVV10": -5.98, "PBEsol": -6.643, "RPBE": -5.344}, {"member": "Nb(110)", "r²SCAN+rVV10": -5.622, "PBEsol": -6.028, "RPBE": -4.959}], "agreement": {"margin": 0.02, "all methods": {"on_each_member's_sign": {"agree": 2, "disagree": 0}, "on_each_pair's_order": {"agree": 1, "disagree": 0}}, "PBEsol against r²SCAN+rVV10": {"on_each_member's_sign": {"agree": 2, "disagree": 0}, "on_each_pair's_order": {"agree": 1, "disagree": 0}, "mean_difference": -0.534, "mean_absolute_difference_as_percent_of_the_mean_size": 9.2, "mean_absolute_difference_in_changes_between_members_as_percent_of_their_mean_size": 71.8}, "RPBE against r²SCAN+rVV10": {"on_each_member's_sign": {"agree": 2, "disagree": 0}, "on_each_pair's_order": {"agree": 1, "disagree": 0}, "mean_difference": 0.65, "mean_absolute_difference_as_percent_of_the_mean_size": 11.2, "mean_absolute_difference_in_changes_between_members_as_percent_of_their_mean_size": 7.5}}}]}